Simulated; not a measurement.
{"formula": "La3AgMn4O12", "space_group": "P2", "property": "magnetic ground state among collinear orders", "method": {"name": "r²SCAN+U (U = 1.7 eV on Mn)", "program": "dft", "known_error": "On oxides and halides with a U in our tests, it told rightly whether a magnet has a net moment or is an antiferromagnet in 158 of 184, missed measured ordered moments by 0.3 μB on average, and gave an order to 10 of 11 that really have none. Its competing phases and elements may have used any of our builds. Put on one zero, their energies agreed within 0.13 meV per atom in nine of ten, but about one magnetic run in fifty ended in another state."}, "notes": ["The moments are spins alone, and a site's is that within a sphere whose radius is about 0.4 of its atom's shortest bond.", "A label such as Mn1 counts that element's sites, in the structure's order.", "The polarisation is averaged over about 0.1 eV."], "caution": "Some of these results are doubtful; see the notes after them.", "values": {"magnetic_order": "ferromagnetic", "kind_of_order_is_decided_in_this_method": true, "net_moment_μB_per_formula_unit": 14.0, "magnetisation_T": 0.71, "site_moments_μB": {"Mn1": 3.09, "Mn2": 3.11, "O2": -0.04, "O4": -0.04, "O6": -0.03}, "spin_polarisation_at_fermi_level_percent": 100, "whole_band_gap_of_the_insulating_spin_eV": 2.49, "list_of_orders": [{"order": "parallel spins", "energy_meV_per_magnetic_atom": 0}, {"order": "spins opposed in none of the Mn2–Mn2 pairs at 3.79 Å, none of the Mn1–Mn1 pairs at 3.79 Å, none of the Mn1–Mn2 pairs at 3.84 Å and all of the Mn1–Mn1 pairs at 3.93 Å", "energy_meV_per_magnetic_atom": 41}, {"order": "spins opposed in all of the Mn2–Mn2 pairs at 3.79 Å, all of the Mn1–Mn1 pairs at 3.79 Å, none of the Mn1–Mn2 pairs at 3.84 Å and all of the Mn1–Mn1 pairs at 3.93 Å", "energy_meV_per_magnetic_atom": 57}, {"order": "spins opposed in all of the Mn2–Mn2 pairs at 3.79 Å, all of the Mn1–Mn1 pairs at 3.79 Å, all of the Mn1–Mn2 pairs at 3.84 Å and all of the Mn1–Mn1 pairs at 3.93 Å", "energy_meV_per_magnetic_atom": 316}]}, "structure": {"cell": {"a": 5.432, "b": 5.468, "c": 7.716, "beta": 90.37}, "sites": [["Ag", "1a", 0, -0.0029, 0], ["La", "1b", 0, 0.0034, 0.5], ["La", "1c", 0.5, 0.504, 0], ["La", "1d", 0.5, 0.5066, 0.5], ["Mn", "2e", 0.001, 0.5009, 0.2455], ["Mn", "2e", 0.4994, 0.0033, 0.7545], ["O", "1a", 0, 0.4478, 0], ["O", "1b", 0, 0.5503, 0.5], ["O", "1c", 0.5, 0.0542, 0], ["O", "1d", 0.5, 0.9592, 0.5], ["O", "2e", 0.2358, 0.7641, 0.7667], ["O", "2e", 0.2397, 0.2411, 0.2862], ["O", "2e", 0.2699, 0.2734, 0.7197], ["O", "2e", 0.279, 0.7231, 0.2352]], "relaxed_in": "r²SCAN+U (U = 1.7 eV on Mn)", "starting_structure": "a calculated one from the Alexandria database"}, "ground_state": {"method": "r²SCAN+U", "program": "dft", "energy_above_hull_meV_per_atom": 33}, "notes_on_the_results": {"notes": ["By their coarse meshes of k-points, the list's energies can be several meV off.", "The pairs that O bridges at over 140° are Mn–O–Mn at 3.79 to 3.93 Å (161 to 172°).", "This is the lowest state found from 13 collinear starts. The list's distances and energies, per Mn, are from rougher runs with fewer k-points, on the structure relaxed from parallel spins. With the two compared states relaxed and with the full k-points, the best other state of short period (spins opposed in all of the Mn2–Mn2 pairs at 3.79 Å, all of Mn1–Mn1 at 3.79 Å, none of Mn1–Mn2 at 3.84 Å and all of Mn1–Mn1 at 3.93 Å) lies 31 meV per Mn higher. An order that turns over less often, as with two layers up and two down, or unevenly, as with one spin in four, lies closer to parallel spins, at +26 meV per Mn with the full k-points, but isn't counted as the best other state. The list leaves out further states, from +108 up.", "The best other state, which lay at +57 meV per Mn in the rougher runs, has relaxed into a structure that differs from the ground state's by a strain of up to 2.6% and shifts of up to 0.17 Å. A start with parallel spins that is relaxed from there reaches no clearly lower form.", "The electrons with a U may settle in several states, and this is the lowest that a search found in this cell.", "It is a half-metal, with its gap in the minority spin.", "The crystal comes out as a metal with its U, which suits insulators: a U favours moments, and an order of charges or orbitals that would open a gap can be missed."]}}